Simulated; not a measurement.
{"formula": "NdAl3(BO3)4", "space_group": "R32", "property": "large polarons", "method": {"name": "r²SCAN, by Fröhlich's model and Feynman's solution of it, from the band masses, the Born charges and the vibrations at Γ", "program": "our DFT code", "known_error": "In our tests on six simple semiconductors and halides, the electrons' coupling lay within 20% of the value that follows from measurements in five (listed by Devreese, arXiv:cond-mat/0004497) and was half of it in CuCl (whose measured phonon we took from memory), and holes, edges of d or f bands and compounds of Pb, Bi or Po weren't tested; none of those tests used our PAW files with 4f in the core."}, "notes": ["With 4f held in the core, the band edges are those of the other electrons, and the real crystal may have a 4f level between them.", "Masses are in electron masses, at the polar phonons' energy from each band edge, and α is the Fröhlich coupling. The model leaves out short-range forces, which can trap a carrier whatever its α.", "Here k is in the reciprocal vectors of the cell that is given.", "The remaining notes are on the crystal's structure and ground state.", "Nd is calculated as trivalent, with its 4f electrons held in the core, so their moment and levels are left out. Its PAW file is pslibrary's, regenerated with an added f projector that was set by agreement with VASP.", "The gap in r²SCAN is usually too narrow, but the 4f levels that are left out, above all Pr's and Tb's, can really lie inside a wide gap, and make the real one narrower still."], "caution": "Some of these results are doubtful; see the notes after them.", "structure": {"cell": {"a": 9.34, "c": 7.308}, "sites": [["Nd", "3a", 0, 0, 0], ["Al", "9d", 0.4437, 0, 0], ["B", "3b", 0, 0, 0.5], ["B", "9e", 0.5588, 0, 0.5], ["O", "9e", 0.1487, 0, 0.5], ["O", "9e", 0.4101, 0, 0.5], ["O", "18f", 0.0339, 0.8133, 0.1927]], "relaxed_in": "r²SCAN", "starting_structure": "a calculated one from the Materials Project"}, "values": {"electron_frohlich_coupling": 6.71, "electron_polaron_binding_meV": null, "electron_polaron_mass_m_e": null, "hole_frohlich_coupling": null, "hole_polaron_binding_meV": null, "hole_polaron_mass_m_e": null, "mean_longitudinal_polar_phonon_meV": 61}, "ground_state": {"method": "r²SCAN", "program": "our DFT code", "energy_above_hull_meV_per_atom": 0, "magnetic_order_without_4f_moments": "none"}, "notes_on_the_results": {"notes": ["ε∞ is 3.13 and ε₀ is 11.9, and 1/ε∞ − 1/ε₀, as a mean over directions, is 0.234. The longitudinal polar modes that screen most lie between 9 and 180 meV. One mean stands for them only roughly.", "Electrons, at a point near k = (0.04, 0, 0.53): the conductivity mass is 2.6, and α uses ⟨√m⟩² = 3.2. Summed over the polar modes, α is 6.71, and with a mean phonon of 64 meV the length √(ħ/2mω) is 4.3 Å. The polaron is bound by 492 meV, and its mass is 190. With the band's anisotropy, the coupling is taken to add to the polaron's mass as α = 9.20 would in a round band. By direction and band, the masses run from about 1.2 to 7.8 or more, so one mass stands for them only roughly. The polaron's binding and mass count as no value, since so strongly coupled a carrier may well trap itself and hop, which a large polaron's model doesn't describe.", "Holes, at Γ: the conductivity mass is 2.7, and α uses ⟨√m⟩² = 3.1. Summed over the polar modes, α is 7.27, and with a mean phonon of 58 meV the length √(ħ/2mω) is 4.6 Å. The polaron is bound by 495 meV, and its mass is 88. With the band's anisotropy, the coupling is taken to add to the polaron's mass as α = 8.06 would in a round band. By direction and band, the masses run from about 1.9 to 10 or more, so one mass stands for them only roughly. The polaron's binding and mass are unsure, since so strongly coupled a carrier may well trap itself and hop, which a large polaron's model doesn't describe. None of these numbers for the holes counts as a value, since in r²SCAN another valley at the zone-boundary point k = (0, 1, 0.5), or a flat stretch of the band, lies within 0.05 eV of their edge, and the model leaves that out."]}, "run_times": {"this_property": ["Our DFT code, r²SCAN DFPT Γ-point phonons, permittivity and Born charges with their ground state (20 atoms, 4×4×4 k-mesh): 4.8 min on 16 vCPUs (Intel Xeon).", "Our DFT code, r²SCAN single point with band energies, 2 runs (20 atoms, 4×4×4 k-mesh): 6 s (bands at 56 k-points) and 16 s (bands at 204 k-points) on 16 vCPUs (AMD EPYC).", "Our DFT code, r²SCAN single point with band energies, 4 runs (20 atoms, 4×4×4 k-mesh): from 9 s (bands at 1 k-point) to 27 s (bands at 33 k-points) on 4 vCPUs (AMD EPYC), summing to 80 s.", "Together these used 87 vCPU-minutes."]}}